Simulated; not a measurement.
{"material": "amorphous Be₀.₆Ta₀.₄O₁.₆ on 4H-SiC", "family": "amorphous insulators on GaN and silicon carbide", "design": {"channel": "4H-SiC", "host": "Be", "guest": "Ta", "share": 0.4, "nitrogen": 0}, "what": "one periodic stack of amorphous Be₀.₆Ta₀.₄O₁.₆ and 4H-SiC(0001), with two interfaces", "formula": "Be24Ta16C120H24O76Si120", "method": "Quenched from the melt with the learned potential PET-MAD, and partly relaxed in r²SCAN with the channel's inner planes held. The barriers use this stack's line-up, HSE06 edges for the channel, and dielectric-dependent PBE0 edges for the vibrating glass. The channel is two mirrored halves, whose backs are capped with hydrogen and face each other across a gap.", "check_against_measurements": {"summary": "Barriers for holes were compared with 18 photoemission values from three groups, mostly of simple oxides on GaN. A change of insulator within one group's values was 0.63 eV off, against 1.03 eV for predicting no change, but among the metal oxides alone it was hardly better than predicting no change. Barriers for electrons failed the same check (1.6 eV off, no better than no change), and oxynitrides, the interface's own dipole and the other properties are unchecked.", "properties": {"barrier for holes": {"bar": "missed, with an error in a change of 0.63 eV, where 0.5 was allowed and predicting no change gives 1.03", "least_change_taken_as_resolved": "0.65 eV"}}, "failed": {"barrier for electrons": "an error in a change of 1.63 eV, against a bar of 0.50 and 1.60 for predicting no change"}}, "known_limit": "Against 12 measured cases on GaN and SiC, ten of this method's conduction edges were within about 0.8 eV, as often high as low. MgO's was about 3 eV too low, and that of an oxide of Al and Ti 1.5 eV too high. So a change in the barrier for electrons between insulators was no better than predicting none.", "caveats": ["By our own rule, a cell is partly crystallised if its cations' strongest Bragg peak is over half a perfect crystal's. Glassy ones have 0.15 to 0.4 of it, and some lie between.", "The hybrid's gaps of these glasses can miss those of real films by about 2 eV either way. Silica's is 9.9 eV against a measured 8.9 (Afanas'ev and Stesmans, 2000), and MgO's barriers on GaN are 2.3 eV for holes and 0.1 for electrons, against a measured 1.2 and 2.8 (Supardan and colleagues, 2019)."], "quench_ps": 14.4, "partly_crystallised": false, "strongest_bragg_peak_of_the_cations": 0.248, "barriers_ev": {"electrons": 0.335, "holes": 2.751}, "r2scan_gap_at_one_k_point_ev": 2.372, "largest_force_left_ev_angstrom": 0.129, "structure_from_learned_potential": {"lattice_angstrom": [[9.228, 5.328, 0.0], [-9.228, 5.328, 0.0], [0.0, 0.0, 44.584]], "sites_fractional": [["Si", 0.0015, 0.4978, 0.6169], ["Si", 0.1677, 0.8374, 0.6132], ["Si", 0.0058, 0.005, 0.6127], ["Si", 0.1678, 0.3329, 0.6135], ["Si", 0.3358, 0.6668, 0.6134], ["Si", 0.3363, 0.1683, 0.6143], ["Si", 0.4991, 0.4986, 0.6132], ["Si", 0.6698, 0.8325, 0.6143], ["Si", 0.4968, 0.9981, 0.6161], ["Si", 0.665, 0.3363, 0.6166], ["Si", 0.8388, 0.6741, 0.6156], ["Si", 0.8392, 0.1669, 0.6168], ["C", 0.1668, 0.6673, 0.6016], ["C", 0.3352, 0.0016, 0.6001], ["C", 0.1721, 0.1696, 0.5993], ["C", 0.3335, 0.4999, 0.5996], ["C", 0.5035, 0.8362, 0.6009], ["C", 0.5012, 0.3333, 0.5999], ["C", 0.669, 0.6661, 0.6005], ["C", 0.8349, 0.0005, 0.6006], ["C", 0.6682, 0.1675, 0.6039], ["C", 0.8348, 0.5025, 0.6028], ["C", 0.0017, 0.8357, 0.5995], ["C", 0.0005, 0.3334, 0.6007], ["Si", 0.1662, 0.6662, 0.5586], ["Si", 0.3338, 0.0004, 0.558], ["Si", 0.1679, 0.1673, 0.5576], ["Si", 0.333, 0.4997, 0.5577], ["Si", 0.5009, 0.8344, 0.5584], ["Si", 0.5002, 0.3331, 0.558], ["Si", 0.6675, 0.6665, 0.5582], ["Si", 0.8333, 0.0003, 0.5583], ["Si", 0.6671, 0.1669, 0.5595], ["Si", 0.8333, 0.5003, 0.5593], ["Si", 0.9999, 0.8334, 0.5577], ["Si", 0.9996, 0.3333, 0.5585], ["C", 0.1667, 0.5, 0.5442], ["C", 0.3333, 0.8333, 0.5442], ["C", 0.1667, 1.0, 0.5442], ["C", 0.3333, 0.3333, 0.5442], ["C", 0.5, 0.6667, 0.5442], ["C", 0.5, 0.1667, 0.5442], ["C", 0.6667, 0.5, 0.5442], ["C", 0.8333, 0.8333, 0.5442], ["C", 0.6667, 1.0, 0.5442], ["C", 0.8333, 0.3333, 0.5442], ["C", 0.0, 0.6667, 0.5442], ["C", 0.0, 0.1667, 0.5442], ["Si", 0.1667, 0.5, 0.5017], ["Si", 0.3333, 0.8333, 0.5017], ["Si", 0.1667, 1.0, 0.5017], ["Si", 0.3333, 0.3333, 0.5017], ["Si", 0.5, 0.6667, 0.5017], ["Si", 0.5, 0.1667, 0.5017], ["Si", 0.6667, 0.5, 0.5017], ["Si", 0.8333, 0.8333, 0.5017], ["Si", 0.6667, 1.0, 0.5017], ["Si", 0.8333, 0.3333, 0.5017], ["Si", 0.0, 0.6667, 0.5017], ["Si", 0.0, 0.1667, 0.5017], ["C", 0.1667, 0.6667, 0.4876], ["C", 0.3333, 0.0, 0.4876], ["C", 0.1667, 0.1667, 0.4876], ["C", 0.3333, 0.5, 0.4876], ["C", 0.5, 0.8333, 0.4876], ["C", 0.5, 0.3333, 0.4876], ["C", 0.6667, 0.6667, 0.4876], ["C", 0.8333, 0.0, 0.4876], ["C", 0.6667, 0.1667, 0.4876], ["C", 0.8333, 0.5, 0.4876], ["C", 0.0, 0.8333, 0.4876], ["C", 0.0, 0.3333, 0.4876], ["Si", 0.1667, 0.6667, 0.4452], ["Si", 0.3333, 0.0, 0.4452], ["Si", 0.1667, 0.1667, 0.4452], ["Si", 0.3333, 0.5, 0.4452], ["Si", 0.5, 0.8333, 0.4452], ["Si", 0.5, 0.3333, 0.4452], ["Si", 0.6667, 0.6667, 0.4452], ["Si", 0.8333, 0.0, 0.4452], ["Si", 0.6667, 0.1667, 0.4452], ["Si", 0.8333, 0.5, 0.4452], ["Si", 0.0, 0.8333, 0.4452], ["Si", 0.0, 0.3333, 0.4452], ["C", 1.0, 0.5, 0.4312], ["C", 0.1667, 0.8333, 0.4312], ["C", 0.0, 0.0, 0.4312], ["C", 0.1667, 0.3333, 0.4312], ["C", 0.3333, 0.6667, 0.4312], ["C", 0.3333, 0.1667, 0.4312], ["C", 0.5, 0.5, 0.4312], ["C", 0.6667, 0.8333, 0.4312], ["C", 0.5, 1.0, 0.4312], ["C", 0.6667, 0.3333, 0.4312], ["C", 0.8333, 0.6667, 0.4312], ["C", 0.8333, 0.1667, 0.4312], ["Si", 1.0, 0.5, 0.3888], ["Si", 0.1667, 0.8333, 0.3888], ["Si", 0.0, 0.0, 0.3888], ["Si", 0.1667, 0.3333, 0.3888], ["Si", 0.3333, 0.6667, 0.3888], ["Si", 0.3333, 0.1667, 0.3888], ["Si", 0.5, 0.5, 0.3888], ["Si", 0.6667, 0.8333, 0.3888], ["Si", 0.5, 1.0, 0.3888], ["Si", 0.6667, 0.3333, 0.3888], ["Si", 0.8333, 0.6667, 0.3888], ["Si", 0.8333, 0.1667, 0.3888], ["C", 0.1667, 0.6667, 0.3746], ["C", 0.3333, 0.0, 0.3746], ["C", 0.1667, 0.1667, 0.3746], ["C", 0.3333, 0.5, 0.3746], ["C", 0.5, 0.8333, 0.3746], ["C", 0.5, 0.3333, 0.3746], ["C", 0.6667, 0.6667, 0.3746], ["C", 0.8333, 0.0, 0.3746], ["C", 0.6667, 0.1667, 0.3746], ["C", 0.8333, 0.5, 0.3746], ["C", 0.0, 0.8333, 0.3746], ["C", 0.0, 0.3333, 0.3746], ["H", 0.1667, 0.6667, 0.3506], ["H", 0.3333, 0.0, 0.3506], ["H", 0.1667, 0.1667, 0.3506], ["H", 0.3333, 0.5, 0.3506], ["H", 0.5, 0.8333, 0.3506], ["H", 0.5, 0.3333, 0.3506], ["H", 0.6667, 0.6667, 0.3506], ["H", 0.8333, 0.0, 0.3506], ["H", 0.6667, 0.1667, 0.3506], ["H", 0.8333, 0.5, 0.3506], ["H", 0.0, 0.8333, 0.3506], ["H", 0.0, 0.3333, 0.3506], ["Si", 0.9978, 0.5049, 0.0], ["Si", 0.1671, 0.8438, 0.9977], ["Si", 0.9959, 0.0046, 0.9996], ["Si", 0.1658, 0.3438, 0.9974], ["Si", 0.3305, 0.67, 0.9991], ["Si", 0.3318, 0.1715, 0.9999], ["Si", 0.4988, 0.5053, 0.0005], ["Si", 0.6656, 0.8341, 0.0], ["Si", 0.4982, 0.0052, 0.001], ["Si", 0.667, 0.336, 0.0009], ["Si", 0.8308, 0.6678, 1.0], ["Si", 0.829, 0.1677, 0.0008], ["C", 0.1645, 0.6734, 0.0131], ["C", 0.3317, 0.0046, 0.0144], ["C", 0.1643, 0.1727, 0.0125], ["C", 0.3325, 0.5039, 0.0142], ["C", 0.4993, 0.8365, 0.0131], ["C", 0.4997, 0.3373, 0.0135], ["C", 0.6665, 0.6697, 0.0146], ["C", 0.8299, 0.0017, 0.0145], ["C", 0.6653, 0.1698, 0.0151], ["C", 0.8318, 0.5031, 0.0146], ["C", 0.998, 0.8371, 0.0128], ["C", 0.997, 0.3363, 0.0134], ["Si", 0.1663, 0.6682, 0.0557], ["Si", 0.3326, 0.0003, 0.0564], ["Si", 0.1662, 0.1681, 0.0556], ["Si", 0.3328, 0.5003, 0.0561], ["Si", 0.4998, 0.8335, 0.056], ["Si", 0.4998, 0.3339, 0.0563], ["Si", 0.6667, 0.6673, 0.0566], ["Si", 0.8327, 0.0001, 0.0566], ["Si", 0.6666, 0.1673, 0.0569], ["Si", 0.8333, 0.5006, 0.0566], ["Si", 0.9999, 0.8339, 0.0558], ["Si", 0.9999, 0.334, 0.056], ["C", 0.1667, 0.5, 0.0705], ["C", 0.3333, 0.8333, 0.0705], ["C", 0.1667, 1.0, 0.0705], ["C", 0.3333, 0.3333, 0.0705], ["C", 0.5, 0.6667, 0.0705], ["C", 0.5, 0.1667, 0.0705], ["C", 0.6667, 0.5, 0.0705], ["C", 0.8333, 0.8333, 0.0705], ["C", 0.6667, 1.0, 0.0705], ["C", 0.8333, 0.3333, 0.0705], ["C", 0.0, 0.6667, 0.0705], ["C", 0.0, 0.1667, 0.0705], ["Si", 0.1667, 0.5, 0.1129], ["Si", 0.3333, 0.8333, 0.1129], ["Si", 0.1667, 1.0, 0.1129], ["Si", 0.3333, 0.3333, 0.1129], ["Si", 0.5, 0.6667, 0.1129], ["Si", 0.5, 0.1667, 0.1129], ["Si", 0.6667, 0.5, 0.1129], ["Si", 0.8333, 0.8333, 0.1129], ["Si", 0.6667, 1.0, 0.1129], ["Si", 0.8333, 0.3333, 0.1129], ["Si", 0.0, 0.6667, 0.1129], ["Si", 0.0, 0.1667, 0.1129], ["C", 0.1667, 0.6667, 0.1271], ["C", 0.3333, 0.0, 0.1271], ["C", 0.1667, 0.1667, 0.1271], ["C", 0.3333, 0.5, 0.1271], ["C", 0.5, 0.8333, 0.1271], ["C", 0.5, 0.3333, 0.1271], ["C", 0.6667, 0.6667, 0.1271], ["C", 0.8333, 0.0, 0.1271], ["C", 0.6667, 0.1667, 0.1271], ["C", 0.8333, 0.5, 0.1271], ["C", 0.0, 0.8333, 0.1271], ["C", 0.0, 0.3333, 0.1271], ["Si", 0.1667, 0.6667, 0.1694], ["Si", 0.3333, 0.0, 0.1694], ["Si", 0.1667, 0.1667, 0.1694], ["Si", 0.3333, 0.5, 0.1694], ["Si", 0.5, 0.8333, 0.1694], ["Si", 0.5, 0.3333, 0.1694], ["Si", 0.6667, 0.6667, 0.1694], ["Si", 0.8333, 0.0, 0.1694], ["Si", 0.6667, 0.1667, 0.1694], ["Si", 0.8333, 0.5, 0.1694], ["Si", 0.0, 0.8333, 0.1694], ["Si", 0.0, 0.3333, 0.1694], ["C", 1.0, 0.5, 0.1834], ["C", 0.1667, 0.8333, 0.1834], ["C", 0.0, 0.0, 0.1834], ["C", 0.1667, 0.3333, 0.1834], ["C", 0.3333, 0.6667, 0.1834], ["C", 0.3333, 0.1667, 0.1834], ["C", 0.5, 0.5, 0.1834], ["C", 0.6667, 0.8333, 0.1834], ["C", 0.5, 1.0, 0.1834], ["C", 0.6667, 0.3333, 0.1834], ["C", 0.8333, 0.6667, 0.1834], ["C", 0.8333, 0.1667, 0.1834], ["Si", 1.0, 0.5, 0.2259], ["Si", 0.1667, 0.8333, 0.2259], ["Si", 0.0, 0.0, 0.2259], ["Si", 0.1667, 0.3333, 0.2259], ["Si", 0.3333, 0.6667, 0.2259], ["Si", 0.3333, 0.1667, 0.2259], ["Si", 0.5, 0.5, 0.2259], ["Si", 0.6667, 0.8333, 0.2259], ["Si", 0.5, 1.0, 0.2259], ["Si", 0.6667, 0.3333, 0.2259], ["Si", 0.8333, 0.6667, 0.2259], ["Si", 0.8333, 0.1667, 0.2259], ["C", 0.1667, 0.6667, 0.24], ["C", 0.3333, 0.0, 0.24], ["C", 0.1667, 0.1667, 0.24], ["C", 0.3333, 0.5, 0.24], ["C", 0.5, 0.8333, 0.24], ["C", 0.5, 0.3333, 0.24], ["C", 0.6667, 0.6667, 0.24], ["C", 0.8333, 0.0, 0.24], ["C", 0.6667, 0.1667, 0.24], ["C", 0.8333, 0.5, 0.24], ["C", 0.0, 0.8333, 0.24], ["C", 0.0, 0.3333, 0.24], ["H", 0.1667, 0.6667, 0.264], ["H", 0.3333, 0.0, 0.264], ["H", 0.1667, 0.1667, 0.264], ["H", 0.3333, 0.5, 0.264], ["H", 0.5, 0.8333, 0.264], ["H", 0.5, 0.3333, 0.264], ["H", 0.6667, 0.6667, 0.264], ["H", 0.8333, 0.0, 0.264], ["H", 0.6667, 0.1667, 0.264], ["H", 0.8333, 0.5, 0.264], ["H", 0.0, 0.8333, 0.264], ["H", 0.0, 0.3333, 0.264], ["O", 0.9877, 0.6239, 0.908], ["O", 0.0004, 0.4923, 0.6529], ["O", 0.5173, 0.5265, 0.7461], ["Ta", 0.8918, 0.6452, 0.8361], ["Be", 0.3135, 0.1638, 0.8203], ["Ta", 0.1754, 0.6978, 0.8894], ["O", 0.0049, 0.3151, 0.701], ["O", 0.2046, 0.0544, 0.7968], ["Be", 0.0502, 0.3426, 0.7359], ["O", 0.0546, 0.8749, 0.7465], ["O", 0.9333, 0.0861, 0.8017], ["O", 0.7131, 0.1887, 0.8279], ["Be", 0.4325, 0.8554, 0.7757], ["Be", 0.3455, 0.0928, 0.7759], ["O", 0.6729, 0.8789, 0.8614], ["O", 0.3164, 0.6618, 0.9634], ["O", 0.7038, 0.3425, 0.7718], ["Ta", 0.1947, 0.8314, 0.7315], ["O", 0.7876, 0.8377, 0.9108], ["O", 0.5141, 0.5239, 0.9639], ["O", 0.7667, 0.5503, 0.8005], ["O", 0.4728, 0.1421, 0.9148], ["O", 0.4891, 0.8166, 0.699], ["O", 0.8175, 0.6488, 0.963], ["Be", 0.5495, 0.6812, 0.7573], ["O", 0.1883, 0.2064, 0.7033], ["O", 0.1767, 0.0863, 0.9057], ["Be", 0.4828, 0.3418, 0.6647], ["Be", 0.6571, 0.0606, 0.8042], ["Be", 0.8893, 0.1421, 0.7717], ["O", 0.6361, 0.3398, 0.6531], ["O", 0.0213, 0.0257, 0.6487], ["O", 0.0766, 0.7117, 0.8532], ["Ta", 0.6319, 0.6516, 0.933], ["O", 0.1648, 0.3744, 0.9619], ["O", 0.806, 0.146, 0.9638], ["Be", 0.8893, 0.5771, 0.7128], ["Ta", 0.3446, 0.3484, 0.7292], ["Be", 0.8017, 0.8531, 0.8735], ["O", 0.9401, 0.3093, 0.7604], ["O", 0.6818, 0.3337, 0.9639], ["O", 0.8659, 0.7108, 0.6527], ["Be", 0.6353, 0.5501, 0.7203], ["Ta", 0.8416, 0.5047, 0.9347], ["Be", 0.8699, 0.2966, 0.8441], ["O", 0.3605, 0.5023, 0.699], ["O", 0.2682, 0.8738, 0.9062], ["O", 0.7161, 0.0953, 0.773], ["O", 0.7869, 0.3287, 0.9144], ["O", 0.7888, 0.5887, 0.7364], ["O", 0.0275, 0.7152, 0.7005], ["O", 0.8627, 0.1667, 0.6532], ["O", 0.9701, 0.1517, 0.911], ["Ta", 0.0308, 0.17, 0.6771], ["Ta", 0.6349, 0.157, 0.9342], ["O", 0.5105, 0.6153, 0.8318], ["O", 0.9511, 0.0795, 0.7462], ["Be", 0.783, 0.7901, 0.6729], ["O", 0.9898, 0.2709, 0.8565], ["O", 0.6738, 0.0224, 0.9164], ["O", 0.6706, 0.812, 0.6509], ["O", 0.3511, 0.1676, 0.6518], ["Ta", 0.6568, 0.3345, 0.8158], ["Ta", 0.0332, 0.0122, 0.8198], ["O", 0.1588, 0.3149, 0.65], ["Be", 0.3144, 0.0026, 0.6641], ["Ta", 0.487, 0.6622, 0.6786], ["Ta", 0.1006, 0.2053, 0.8775], ["Be", 0.4401, 0.9108, 0.6843], ["O", 0.33, 0.172, 0.9633], ["O", 0.9892, 0.5096, 0.963], ["O", 0.9565, 0.9784, 0.8603], ["O", 0.8845, 0.9326, 0.6949], ["Ta", 0.8358, 0.0099, 0.9353], ["Ta", 0.5055, 0.7795, 0.8413], ["O", 0.5163, 0.9031, 0.8081], ["O", 0.8269, 0.4256, 0.6988], ["O", 0.218, 0.4172, 0.7472], ["O", 0.2613, 0.376, 0.8864], ["Be", 0.6014, 0.5599, 0.848], ["O", 0.7649, 0.6819, 0.8592], ["O", 0.1776, 0.6554, 0.7407], ["O", 0.9738, 0.0076, 0.9632], ["O", 0.4891, 0.4851, 0.6497], ["O", 0.6645, 0.672, 0.6958], ["O", 0.354, 0.6647, 0.6493], ["O", 0.6935, 0.5321, 0.9152], ["O", 0.5036, 0.0257, 0.9647], ["Be", 0.6759, 0.3741, 0.6869], ["O", 0.956, 0.8116, 0.8114], ["O", 0.5357, 0.3773, 0.7005], ["O", 0.3446, 0.9347, 0.7632], ["O", 0.6764, 0.8267, 0.9625], ["O", 0.3195, 0.9425, 0.6985], ["Be", 0.9424, 0.4002, 0.6819], ["O", 0.4206, 0.7089, 0.7644], ["Ta", 0.8865, 0.8941, 0.7364], ["Be", 0.3244, 0.5226, 0.901], ["Be", 0.2743, 0.5887, 0.7508], ["O", 0.4885, 0.6213, 0.9065], ["O", 0.206, 0.1741, 0.8424], ["Be", 0.0205, 0.7519, 0.6677], ["O", 0.3337, 0.7185, 0.8626], ["O", 0.4586, 0.1867, 0.8066], ["O", 0.1743, 0.8789, 0.9615], ["O", 0.8577, 0.4422, 0.8392], ["O", 0.1658, 0.8573, 0.6502], ["O", 0.5827, 0.4097, 0.8438], ["O", 0.2056, 0.5602, 0.9122], ["Be", 0.7797, 0.2555, 0.7637], ["Be", 0.7573, 0.5073, 0.7664], ["O", 0.4606, 0.9854, 0.6528], ["Ta", 0.2768, 0.0365, 0.9311], ["Be", 0.1981, 0.5232, 0.9483], ["O", 0.7116, 0.7997, 0.7562], ["O", 0.3546, 0.2099, 0.7521]]}, "structure_after_r2scan": {"lattice_angstrom": [[9.228, 5.328, 0.0], [-9.228, 5.328, 0.0], [0.0, 0.0, 44.584]], "sites_fractional": [["Si", 0.0015, 0.4953, 0.6168], ["Si", 0.1673, 0.8345, 0.6131], ["Si", 0.0049, 0.0018, 0.6124], ["Si", 0.1679, 0.3307, 0.6132], ["Si", 0.3356, 0.664, 0.6139], ["Si", 0.3358, 0.1653, 0.6142], ["Si", 0.499, 0.4956, 0.6134], ["Si", 0.6695, 0.829, 0.6147], ["Si", 0.4969, 0.9955, 0.616], ["Si", 0.6652, 0.3334, 0.6162], ["Si", 0.8385, 0.6706, 0.6153], ["Si", 0.839, 0.1646, 0.6168], ["C", 0.1672, 0.6652, 0.6017], ["C", 0.335, 0.9991, 0.6001], ["C", 0.1717, 0.1671, 0.5993], ["C", 0.3335, 0.4977, 0.5998], ["C", 0.5033, 0.8333, 0.6013], ["C", 0.5009, 0.3309, 0.5999], ["C", 0.6685, 0.6634, 0.6007], ["C", 0.8338, 0.9977, 0.6008], ["C", 0.6683, 0.1651, 0.6039], ["C", 0.8349, 0.4998, 0.6027], ["C", 0.0014, 0.8333, 0.5994], ["C", 0.0007, 0.3312, 0.6007], ["Si", 0.1663, 0.6659, 0.5587], ["Si", 0.3337, 0.0, 0.558], ["Si", 0.168, 0.167, 0.5576], ["Si", 0.333, 0.4993, 0.5578], ["Si", 0.5009, 0.8339, 0.5585], ["Si", 0.5, 0.3328, 0.558], ["Si", 0.6673, 0.6659, 0.5583], ["Si", 0.833, 0.9998, 0.5584], ["Si", 0.6671, 0.1664, 0.5594], ["Si", 0.8333, 0.4999, 0.5592], ["Si", 0.9999, 0.8331, 0.5577], ["Si", 0.9997, 0.3329, 0.5585], ["C", 0.1667, 0.5, 0.5442], ["C", 0.3333, 0.8333, 0.5442], ["C", 0.1667, 1.0, 0.5442], ["C", 0.3333, 0.3333, 0.5442], ["C", 0.5, 0.6667, 0.5442], ["C", 0.5, 0.1667, 0.5442], ["C", 0.6667, 0.5, 0.5442], ["C", 0.8333, 0.8333, 0.5442], ["C", 0.6667, 1.0, 0.5442], ["C", 0.8333, 0.3333, 0.5442], ["C", 0.0, 0.6667, 0.5442], ["C", 0.0, 0.1667, 0.5442], ["Si", 0.1667, 0.5, 0.5017], ["Si", 0.3333, 0.8333, 0.5017], ["Si", 0.1667, 1.0, 0.5017], ["Si", 0.3333, 0.3333, 0.5017], ["Si", 0.5, 0.6667, 0.5017], ["Si", 0.5, 0.1667, 0.5017], ["Si", 0.6667, 0.5, 0.5017], ["Si", 0.8333, 0.8333, 0.5017], ["Si", 0.6667, 1.0, 0.5017], ["Si", 0.8333, 0.3333, 0.5017], ["Si", 0.0, 0.6667, 0.5017], ["Si", 0.0, 0.1667, 0.5017], ["C", 0.1667, 0.6667, 0.4876], ["C", 0.3333, 0.0, 0.4876], ["C", 0.1667, 0.1667, 0.4876], ["C", 0.3333, 0.5, 0.4876], ["C", 0.5, 0.8333, 0.4876], ["C", 0.5, 0.3333, 0.4876], ["C", 0.6667, 0.6667, 0.4876], ["C", 0.8333, 0.0, 0.4876], ["C", 0.6667, 0.1667, 0.4876], ["C", 0.8333, 0.5, 0.4876], ["C", 0.0, 0.8333, 0.4876], ["C", 0.0, 0.3333, 0.4876], ["Si", 0.1667, 0.6667, 0.4452], ["Si", 0.3333, 0.0, 0.4452], ["Si", 0.1667, 0.1667, 0.4452], ["Si", 0.3333, 0.5, 0.4452], ["Si", 0.5, 0.8333, 0.4452], ["Si", 0.5, 0.3333, 0.4452], ["Si", 0.6667, 0.6667, 0.4452], ["Si", 0.8333, 0.0, 0.4452], ["Si", 0.6667, 0.1667, 0.4452], ["Si", 0.8333, 0.5, 0.4452], ["Si", 0.0, 0.8333, 0.4452], ["Si", 0.0, 0.3333, 0.4452], ["C", 1.0, 0.5, 0.4312], ["C", 0.1667, 0.8333, 0.4312], ["C", 0.0, 0.0, 0.4312], ["C", 0.1667, 0.3333, 0.4312], ["C", 0.3333, 0.6667, 0.4312], ["C", 0.3333, 0.1667, 0.4312], ["C", 0.5, 0.5, 0.4312], ["C", 0.6667, 0.8333, 0.4312], ["C", 0.5, 1.0, 0.4312], ["C", 0.6667, 0.3333, 0.4312], ["C", 0.8333, 0.6667, 0.4312], ["C", 0.8333, 0.1667, 0.4312], ["Si", 1.0, 0.5, 0.3888], ["Si", 0.1667, 0.8333, 0.3888], ["Si", 0.0, 0.0, 0.3888], ["Si", 0.1667, 0.3333, 0.3888], ["Si", 0.3333, 0.6667, 0.3888], ["Si", 0.3333, 0.1667, 0.3888], ["Si", 0.5, 0.5, 0.3888], ["Si", 0.6667, 0.8333, 0.3888], ["Si", 0.5, 1.0, 0.3888], ["Si", 0.6667, 0.3333, 0.3888], ["Si", 0.8333, 0.6667, 0.3888], ["Si", 0.8333, 0.1667, 0.3888], ["C", 0.1667, 0.6667, 0.3746], ["C", 0.3333, 0.0, 0.3746], ["C", 0.1667, 0.1667, 0.3746], ["C", 0.3333, 0.5, 0.3746], ["C", 0.5, 0.8333, 0.3746], ["C", 0.5, 0.3333, 0.3746], ["C", 0.6667, 0.6667, 0.3746], ["C", 0.8333, 0.0, 0.3746], ["C", 0.6667, 0.1667, 0.3746], ["C", 0.8333, 0.5, 0.3746], ["C", 0.0, 0.8333, 0.3746], ["C", 0.0, 0.3333, 0.3746], ["H", 0.1667, 0.6667, 0.3506], ["H", 0.3333, 0.0, 0.3506], ["H", 0.1667, 0.1667, 0.3506], ["H", 0.3333, 0.5, 0.3506], ["H", 0.5, 0.8333, 0.3506], ["H", 0.5, 0.3333, 0.3506], ["H", 0.6667, 0.6667, 0.3506], ["H", 0.8333, 0.0, 0.3506], ["H", 0.6667, 0.1667, 0.3506], ["H", 0.8333, 0.5, 0.3506], ["H", 0.0, 0.8333, 0.3506], ["H", 0.0, 0.3333, 0.3506], ["Si", 0.9974, 0.5027, 0.0005], ["Si", 0.1669, 0.8407, 0.9982], ["Si", 0.9962, 0.0022, 0.0], ["Si", 0.166, 0.3411, 0.9978], ["Si", 0.3304, 0.6677, 0.9993], ["Si", 0.3315, 0.1691, 1.0], ["Si", 0.4983, 0.5031, 0.0008], ["Si", 0.6655, 0.8317, 0.0002], ["Si", 0.4976, 0.0029, 0.001], ["Si", 0.6668, 0.3334, 0.001], ["Si", 0.8303, 0.6651, 0.0001], ["Si", 0.8289, 0.165, 0.0008], ["C", 0.1647, 0.6711, 0.0132], ["C", 0.3316, 0.0026, 0.0144], ["C", 0.1645, 0.1705, 0.0126], ["C", 0.3325, 0.5021, 0.0144], ["C", 0.4992, 0.8348, 0.013], ["C", 0.4994, 0.3351, 0.0134], ["C", 0.6662, 0.6676, 0.0146], ["C", 0.83, 0.9996, 0.0146], ["C", 0.6651, 0.1675, 0.015], ["C", 0.8313, 0.5008, 0.0147], ["C", 0.9977, 0.8347, 0.0128], ["C", 0.9967, 0.334, 0.0134], ["Si", 0.1663, 0.6679, 0.0559], ["Si", 0.3326, 0.0, 0.0564], ["Si", 0.1662, 0.1677, 0.0557], ["Si", 0.3329, 0.5001, 0.0562], ["Si", 0.4998, 0.8332, 0.056], ["Si", 0.4997, 0.3335, 0.0563], ["Si", 0.6667, 0.667, 0.0567], ["Si", 0.8326, 0.9997, 0.0566], ["Si", 0.6666, 0.1669, 0.0569], ["Si", 0.833, 0.5001, 0.0567], ["Si", 0.9997, 0.8333, 0.0559], ["Si", 0.9995, 0.3334, 0.056], ["C", 0.1667, 0.5, 0.0705], ["C", 0.3333, 0.8333, 0.0705], ["C", 0.1667, 1.0, 0.0705], ["C", 0.3333, 0.3333, 0.0705], ["C", 0.5, 0.6667, 0.0705], ["C", 0.5, 0.1667, 0.0705], ["C", 0.6667, 0.5, 0.0705], ["C", 0.8333, 0.8333, 0.0705], ["C", 0.6667, 1.0, 0.0705], ["C", 0.8333, 0.3333, 0.0705], ["C", 0.0, 0.6667, 0.0705], ["C", 0.0, 0.1667, 0.0705], ["Si", 0.1667, 0.5, 0.1129], ["Si", 0.3333, 0.8333, 0.1129], ["Si", 0.1667, 1.0, 0.1129], ["Si", 0.3333, 0.3333, 0.1129], ["Si", 0.5, 0.6667, 0.1129], ["Si", 0.5, 0.1667, 0.1129], ["Si", 0.6667, 0.5, 0.1129], ["Si", 0.8333, 0.8333, 0.1129], ["Si", 0.6667, 1.0, 0.1129], ["Si", 0.8333, 0.3333, 0.1129], ["Si", 0.0, 0.6667, 0.1129], ["Si", 0.0, 0.1667, 0.1129], ["C", 0.1667, 0.6667, 0.1271], ["C", 0.3333, 0.0, 0.1271], ["C", 0.1667, 0.1667, 0.1271], ["C", 0.3333, 0.5, 0.1271], ["C", 0.5, 0.8333, 0.1271], ["C", 0.5, 0.3333, 0.1271], ["C", 0.6667, 0.6667, 0.1271], ["C", 0.8333, 0.0, 0.1271], ["C", 0.6667, 0.1667, 0.1271], ["C", 0.8333, 0.5, 0.1271], ["C", 0.0, 0.8333, 0.1271], ["C", 0.0, 0.3333, 0.1271], ["Si", 0.1667, 0.6667, 0.1694], ["Si", 0.3333, 0.0, 0.1694], ["Si", 0.1667, 0.1667, 0.1694], ["Si", 0.3333, 0.5, 0.1694], ["Si", 0.5, 0.8333, 0.1694], ["Si", 0.5, 0.3333, 0.1694], ["Si", 0.6667, 0.6667, 0.1694], ["Si", 0.8333, 0.0, 0.1694], ["Si", 0.6667, 0.1667, 0.1694], ["Si", 0.8333, 0.5, 0.1694], ["Si", 0.0, 0.8333, 0.1694], ["Si", 0.0, 0.3333, 0.1694], ["C", 1.0, 0.5, 0.1834], ["C", 0.1667, 0.8333, 0.1834], ["C", 0.0, 0.0, 0.1834], ["C", 0.1667, 0.3333, 0.1834], ["C", 0.3333, 0.6667, 0.1834], ["C", 0.3333, 0.1667, 0.1834], ["C", 0.5, 0.5, 0.1834], ["C", 0.6667, 0.8333, 0.1834], ["C", 0.5, 1.0, 0.1834], ["C", 0.6667, 0.3333, 0.1834], ["C", 0.8333, 0.6667, 0.1834], ["C", 0.8333, 0.1667, 0.1834], ["Si", 1.0, 0.5, 0.2259], ["Si", 0.1667, 0.8333, 0.2259], ["Si", 0.0, 0.0, 0.2259], ["Si", 0.1667, 0.3333, 0.2259], ["Si", 0.3333, 0.6667, 0.2259], ["Si", 0.3333, 0.1667, 0.2259], ["Si", 0.5, 0.5, 0.2259], ["Si", 0.6667, 0.8333, 0.2259], ["Si", 0.5, 1.0, 0.2259], ["Si", 0.6667, 0.3333, 0.2259], ["Si", 0.8333, 0.6667, 0.2259], ["Si", 0.8333, 0.1667, 0.2259], ["C", 0.1667, 0.6667, 0.24], ["C", 0.3333, 0.0, 0.24], ["C", 0.1667, 0.1667, 0.24], ["C", 0.3333, 0.5, 0.24], ["C", 0.5, 0.8333, 0.24], ["C", 0.5, 0.3333, 0.24], ["C", 0.6667, 0.6667, 0.24], ["C", 0.8333, 0.0, 0.24], ["C", 0.6667, 0.1667, 0.24], ["C", 0.8333, 0.5, 0.24], ["C", 0.0, 0.8333, 0.24], ["C", 0.0, 0.3333, 0.24], ["H", 0.1667, 0.6667, 0.264], ["H", 0.3333, 0.0, 0.264], ["H", 0.1667, 0.1667, 0.264], ["H", 0.3333, 0.5, 0.264], ["H", 0.5, 0.8333, 0.264], ["H", 0.5, 0.3333, 0.264], ["H", 0.6667, 0.6667, 0.264], ["H", 0.8333, 0.0, 0.264], ["H", 0.6667, 0.1667, 0.264], ["H", 0.8333, 0.5, 0.264], ["H", 0.0, 0.8333, 0.264], ["H", 0.0, 0.3333, 0.264], ["O", 0.9909, 0.6179, 0.9083], ["O", 0.0012, 0.4882, 0.6528], ["O", 0.5191, 0.5097, 0.7469], ["Ta", 0.8938, 0.6278, 0.8363], ["Be", 0.3142, 0.1444, 0.8201], ["Ta", 0.1776, 0.6873, 0.8899], ["O", 0.0072, 0.3091, 0.7011], ["O", 0.206, 0.0332, 0.7971], ["Be", 0.0511, 0.3301, 0.7359], ["O", 0.0561, 0.8582, 0.7466], ["O", 0.932, 0.0654, 0.8014], ["O", 0.7154, 0.1711, 0.8272], ["Be", 0.4349, 0.8392, 0.7753], ["Be", 0.3446, 0.075, 0.7755], ["O", 0.6746, 0.8625, 0.861], ["O", 0.3188, 0.6589, 0.9635], ["O", 0.7081, 0.3263, 0.7713], ["Ta", 0.1961, 0.8172, 0.731], ["O", 0.7901, 0.8297, 0.9112], ["O", 0.5122, 0.5198, 0.9641], ["O", 0.7673, 0.533, 0.8003], ["O", 0.4758, 0.136, 0.9144], ["O", 0.4906, 0.8123, 0.699], ["O", 0.8157, 0.6439, 0.963], ["Be", 0.5498, 0.6637, 0.7579], ["O", 0.1897, 0.1993, 0.7026], ["O", 0.1802, 0.0757, 0.906], ["Be", 0.4834, 0.3355, 0.6642], ["Be", 0.6576, 0.04, 0.8041], ["Be", 0.8874, 0.118, 0.7711], ["O", 0.6358, 0.3343, 0.6527], ["O", 0.0201, 0.0215, 0.6484], ["O", 0.0794, 0.6974, 0.853], ["Ta", 0.6323, 0.6448, 0.9334], ["O", 0.1669, 0.3693, 0.9622], ["O", 0.8052, 0.1399, 0.9637], ["Be", 0.8898, 0.5644, 0.7123], ["Ta", 0.3457, 0.3346, 0.7293], ["Be", 0.8044, 0.8396, 0.874], ["O", 0.9398, 0.2864, 0.7603], ["O", 0.6823, 0.3288, 0.9638], ["O", 0.8653, 0.7034, 0.6526], ["Be", 0.6355, 0.5385, 0.7204], ["Ta", 0.8427, 0.4991, 0.9351], ["Be", 0.8737, 0.2791, 0.8431], ["O", 0.3655, 0.4987, 0.7005], ["O", 0.2707, 0.863, 0.9067], ["O", 0.714, 0.0741, 0.7725], ["O", 0.7895, 0.3236, 0.9146], ["O", 0.79, 0.5754, 0.7363], ["O", 0.0261, 0.7031, 0.6999], ["O", 0.8639, 0.1657, 0.6533], ["O", 0.9737, 0.1416, 0.9108], ["Ta", 0.033, 0.1659, 0.6764], ["Ta", 0.6377, 0.1517, 0.9344], ["O", 0.5111, 0.5951, 0.833], ["O", 0.9482, 0.0549, 0.7458], ["Be", 0.7824, 0.7798, 0.6729], ["O", 0.9922, 0.2524, 0.8556], ["O", 0.6759, 0.0169, 0.9164], ["O", 0.6706, 0.8057, 0.6514], ["O", 0.3511, 0.1631, 0.6519], ["Ta", 0.6599, 0.3175, 0.8155], ["Ta", 0.0337, 0.9938, 0.8198], ["O", 0.1604, 0.3121, 0.65], ["Be", 0.3143, 0.9974, 0.6639], ["Ta", 0.4871, 0.6563, 0.6788], ["Ta", 0.105, 0.1914, 0.8775], ["Be", 0.4404, 0.9051, 0.684], ["O", 0.3305, 0.1672, 0.9632], ["O", 0.986, 0.5065, 0.9636], ["O", 0.9594, 0.962, 0.8605], ["O", 0.887, 0.9184, 0.6945], ["Ta", 0.8369, 0.003, 0.9355], ["Ta", 0.5065, 0.7604, 0.8414], ["O", 0.517, 0.8836, 0.8079], ["O", 0.8254, 0.4124, 0.6984], ["O", 0.2181, 0.4021, 0.7473], ["O", 0.263, 0.3649, 0.886], ["Be", 0.6066, 0.5441, 0.849], ["O", 0.7691, 0.6676, 0.8595], ["O", 0.1779, 0.6398, 0.7399], ["O", 0.9747, 0.0037, 0.9635], ["O", 0.489, 0.4799, 0.65], ["O", 0.6649, 0.6632, 0.6965], ["O", 0.3536, 0.659, 0.6499], ["O", 0.6923, 0.5242, 0.9156], ["O", 0.501, 0.0222, 0.9646], ["Be", 0.6747, 0.362, 0.6865], ["O", 0.9574, 0.7932, 0.8115], ["O", 0.5356, 0.3667, 0.7002], ["O", 0.3463, 0.9184, 0.763], ["O", 0.6778, 0.8227, 0.9625], ["O", 0.3188, 0.9345, 0.6983], ["Be", 0.9424, 0.3903, 0.6811], ["O", 0.421, 0.6922, 0.7639], ["Ta", 0.8829, 0.8699, 0.7355], ["Be", 0.3261, 0.5139, 0.8999], ["Be", 0.2762, 0.5742, 0.7494], ["O", 0.489, 0.6125, 0.9065], ["O", 0.2078, 0.1564, 0.8424], ["Be", 0.0201, 0.7445, 0.6674], ["O", 0.3376, 0.705, 0.8634], ["O", 0.4607, 0.1725, 0.8061], ["O", 0.1751, 0.8731, 0.9618], ["O", 0.8633, 0.425, 0.8383], ["O", 0.1651, 0.8533, 0.6502], ["O", 0.5944, 0.3964, 0.8444], ["O", 0.2081, 0.5492, 0.9124], ["Be", 0.7799, 0.2347, 0.7634], ["Be", 0.7579, 0.4912, 0.7662], ["O", 0.461, 0.9816, 0.6528], ["Ta", 0.2819, 0.0291, 0.9318], ["Be", 0.2093, 0.518, 0.9483], ["O", 0.7116, 0.781, 0.7567], ["O", 0.3517, 0.1931, 0.7519]]}, "definitions": "The barrier for holes is the channel's valence edge less the insulator's, and that for electrons is the insulator's conduction edge less the channel's. By our own rule, the glass's valence edge passes over one filled level for every 20 anions, which in oxides usually puts it 0.2 to 0.7 eV under the highest, and with nitrogen can put it further. Its conduction edge passes over up to as many empty levels that are spread over fewer than ten atoms.", "run_times": ["r²SCAN and HSE06 on the channel's crystal (8 atoms): 8 s on 16 vCPUs (Intel Xeon).", "melt, quench and vibrations of the glass with PET-MAD, 6 runs (117 atoms): 2,863 to 4,003 s each on 4 vCPUs (AMD EPYC).", "r²SCAN relaxation of the glass in the DFT code, 6 runs (117 atoms): 340 to 501 s each on 16 vCPUs (AMD EPYC, Intel Xeon).", "levels of the glass in the DFT code, once with HSE06 and twice with dielectric-dependent PBE0, 6 runs (117 atoms): 192 to 860 s each on 16 vCPUs (AMD EPYC, Intel Xeon).", "melt and quench of the insulator on the channel with PET-MAD, 10 runs (284 atoms): 579 to 1,883 s each on 16 vCPUs (AMD EPYC, Intel Xeon).", "r²SCAN relaxation of the stack in the DFT code, 10 runs (380 atoms): 166 to 688 s each on 16 vCPUs (Intel Xeon)."]}